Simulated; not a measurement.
{"formula": "CaUV2O9", "space_group": "Pmn2_1", "property": "electric field gradients and quadrupole couplings", "method": {"name": "r²SCAN", "program": "dft", "known_error": "In our tests on 74 crystals, 83 quadrupole couplings of various elements lay typically 10% from the measured ones, and within 25% four times in five, though small ones can be far off."}, "notes": ["The gradients are for atoms at rest. Vzz is the tensor's principal value of largest size. A coupling is the size of eQVzz/h, for the isotope's tabulated quadrupole moment Q (Stone, IAEA, INDC(NDS)-0833, 2021). A site's number counts its element's sites in the structure's order. The gradients are calculated with harder PAW data than usual, which can change the gradients at elements other than U by about a tenth.", "Spin–orbit coupling is left out, which can move the gradients at and beside U. In our tests it moved some heavy elements' by next to nothing, and Bi's in Bi₂Se₃ by over half.", "The remaining notes are on the crystal's structure and ground state.", "Where empty 5f levels set the gap, that in r²SCAN can be far narrower than a hybrid functional's, and we haven't tested it against measurement.", "With spin–orbit coupling a gap in r²SCAN is usually too narrow, so it needn't be nearer the real one than the gap without."], "caution": "Some of these results are doubtful; see the notes after them.", "values": {"sites": {"Ca": {"Vzz_1e21_V_per_m2": -1.9, "asymmetry": 1.0, "isotope": "43Ca", "quadrupole_coupling_size_MHz": 1.87, "highest_NQR_line_MHz": 0.358}, "U": {"Vzz_1e21_V_per_m2": 82.9, "asymmetry": 0.3, "Vzz_axis": "towards a neighbouring O"}, "V1": {"Vzz_1e21_V_per_m2": -4.95, "asymmetry": 0.49, "isotope": "51V", "quadrupole_coupling_size_MHz": 6.23, "highest_NQR_line_MHz": 1.3}, "V2": {"Vzz_1e21_V_per_m2": -5.24, "asymmetry": 0.19, "isotope": "51V", "quadrupole_coupling_size_MHz": 6.58, "highest_NQR_line_MHz": 1.41}, "O1": {"Vzz_1e21_V_per_m2": 2.06, "asymmetry": 0.0, "isotope": "17O", "quadrupole_coupling_size_MHz": 1.28, "highest_NQR_line_MHz": 0.383}, "O2": {"Vzz_1e21_V_per_m2": 1.98, "asymmetry": 0.3, "isotope": "17O", "quadrupole_coupling_size_MHz": 1.23, "highest_NQR_line_MHz": 0.361}, "O3": {"Vzz_1e21_V_per_m2": 2.53, "asymmetry": 0.26, "isotope": "17O", "quadrupole_coupling_size_MHz": 1.57, "highest_NQR_line_MHz": 0.465}, "O4": {"Vzz_1e21_V_per_m2": 1.41, "asymmetry": 0.61, "isotope": "17O", "quadrupole_coupling_size_MHz": 0.873, "highest_NQR_line_MHz": 0.246}, "O5": {"Vzz_1e21_V_per_m2": 3.92, "asymmetry": 0.21, "isotope": "17O", "quadrupole_coupling_size_MHz": 2.43, "highest_NQR_line_MHz": 0.722}, "O6": {"Vzz_1e21_V_per_m2": -1.72, "asymmetry": 0.81, "isotope": "17O", "quadrupole_coupling_size_MHz": 1.06, "highest_NQR_line_MHz": 0.29}, "O7": {"Vzz_1e21_V_per_m2": 2.81, "asymmetry": 0.99, "isotope": "17O", "quadrupole_coupling_size_MHz": 1.74, "highest_NQR_line_MHz": 0.461}}}, "structure": {"cell": {"a": 7.192, "b": 6.81, "c": 8.385}, "sites": [["Ca", "2a", 0, 0.1499, 0], ["U", "2a", 0, 0.104, 0.4903], ["V", "2a", 0, 0.6425, 0.5573], ["V", "2a", 0, 0.6804, 0.9589], ["O", "2a", 0, 0.073, 0.2757], ["O", "2a", 0, 0.1246, 0.7069], ["O", "2a", 0, 0.4305, 0.4532], ["O", "2a", 0, 0.4872, 0.0745], ["O", "2a", 0, 0.5851, 0.7613], ["O", "4b", 0.1775, 0.7958, 0.5136], ["O", "4b", 0.1853, 0.8348, 0.9867]], "relaxed_in": "r²SCAN", "starting_structure": "a calculated one from the Open Quantum Materials Database"}, "ground_state": {"method": "r²SCAN", "program": "dft", "energy_above_hull_meV_per_atom": 0, "magnetic_order": "none"}, "notes_on_the_results": {"notes": ["Where the asymmetry is near 1, Vzz's sign and axis say little."]}, "run_times": {"this_property": ["r²SCAN single point with electric field gradients (26 atoms, 96 k-points, 800 eV cutoff): 74 s on 16 vCPUs (Intel Xeon)."]}}